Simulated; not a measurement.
{"formula": "Pd2GaAs", "space_group": "P2_1/c", "property": "orbital make-up of the electronic states", "method": {"name": "r²SCAN, with Löwdin's projections of the states", "program": "our DFT code", "known_error": "In our tests on 61 crystals, our DFT code and VASP agreed within 0.05 eV on a centre and 1 point on a share nine times in ten, but another choice of orbitals often changes a share by 10 to 60% of itself, and typically moves a centre by 0.1 eV, or by 0.3 for an early metal's d and 0.7 for a metal's p."}, "notes": ["Our DFT code projects the states on free atoms' orbitals, made orthogonal by Löwdin's method, and our own script averages over energy, so counts and shares are approximate.", "A shell's centre is the mean energy of the middle 80% of its filled states, over all its element's atoms, and its marks are the means around their 10% and 90% points. Its count includes its share of the bonds, so a formally empty shell has one too.", "Energies are from the Fermi level, and states are counted down to −12 eV, or −17 for Ga 4s, Ga 4p, As 4s and As 4p. A shell may have gaps between its marks, so its centre is a mean and needn't be a level. Weight in a distant band can pull a mark far out, and the centre too.", "Densities of states are of both spins, and are converged to about 5%, except beside narrow peaks and in dips. Those at the Fermi level are averaged over about 0.1 eV, so beside a steep edge they take in its tail.", "The rest of the states lies in shells that aren't named, such as most elements' outer s, or in no orbital, as between the atoms. Most metals' empty p shells aren't projected on, so their neighbours' counts and shares take in part of that weight."], "structure": {"cell": {"a": 7.223, "b": 6.247, "c": 5.773, "beta": 90.01}, "sites": [["Pd", "4e", 0.1201, 0.1946, 0.0032], ["Pd", "4e", 0.3749, 0.6888, 0.4942], ["Ga", "4e", 0.377, 0.0866, 0.3107], ["As", "4e", 0.1364, 0.5736, 0.1855]], "relaxed_in": "r²SCAN", "starting_structure": "a calculated one from the Alexandria database"}, "values": {"filled_shells": {"Pd 4d": {"electrons_per_atom": 9.2, "centre_eV": -3.73, "lower_mark_eV": -5.6, "upper_mark_eV": -2.1}, "Ga 4s": {"electrons_per_atom": 1.2, "centre_eV": -6.71, "lower_mark_eV": -8.6, "upper_mark_eV": -1.9}, "Ga 4p": {"electrons_per_atom": 2.0, "centre_eV": -3.7, "lower_mark_eV": null, "upper_mark_eV": -0.8}, "As 4s": {"electrons_per_atom": 1.7, "centre_eV": -11.46, "lower_mark_eV": -13.0, "upper_mark_eV": -3.5}, "As 4p": {"electrons_per_atom": 3.4, "centre_eV": -4.21, "lower_mark_eV": -6.8, "upper_mark_eV": -0.9}}, "states_at_the_fermi_level_per_eV_per_atom": 0.26, "mean_states_per_eV_per_atom_in_ranges_from_the_fermi_level": {"−1.5 to 0 eV": 0.37, "−0.3 to 0 eV": 0.29, "0 to 0.3 eV": 0.28, "0 to 1.5 eV": 0.34}, "shares_at_the_fermi_level_percent": {"Pd 4d": 35, "As 4p": 31, "Ga 4p": 17, "Ga 4s": 6, "As 4s": 5, "the rest": 5}, "states_at_the_fermi_level_per_eV_per_atom_of_its_element": {"Pd 4d": 0.18, "Ga 4s": 0.064, "Ga 4p": 0.18, "As 4s": 0.054, "As 4p": 0.32}}, "ground_state": {"method": "r²SCAN", "program": "our DFT code", "energy_above_hull_meV_per_atom": 42, "magnetic_order": "none"}, "notes_on_the_results": {"notes": ["Part of Ga 4p lies far down, among the s bands, which pull its lower mark down to −8.3 eV, so that isn't given as a value.", "Within 1.5 eV of the Fermi level the density of states, per eV and atom and averaged over about 0.1 eV, is highest (0.56) at −1.40 eV. Within 1.5 eV of the Fermi level it is lowest (0.25) at +0.05 eV."]}, "run_times": {"this_property": ["Our DFT code, r²SCAN single point with density of states (16 atoms, 180 k-points, 1,188-point k-mesh for the density of states): 93 s on 16 vCPUs (AMD EPYC)."]}}